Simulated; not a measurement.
{"formula": "Ti2InC", "space_group": "P6_3/mmc", "property": "the bulk modulus, at the volume where the RPA's energy is least", "method": {"name": "the RPA on the bulk modulus, starting from the crystal as relaxed in r²SCAN", "program": "VASP 6.6.1; our DFT code", "by_quantity": ["bulk modulus: RPA"], "in_general": "Exact exchange plus correlation in the random-phase approximation (RPA), on r²SCAN's orbitals, at five volumes, without vibrations. The ground state's own method gives the curve's shape. Against measurements listed by Goldzak et al. (2022) and Levämäki et al. (2014), it missed on average by 2% for seven simple insulators, 4% for ten nonmagnetic transition metals and 7% for five soft metals. r²SCAN missed by 3, 8 and 6%. VASP gives the exchange and correlation energies, or our DFT code for a soft metal, and in a check the other repeats them. Our own scripts choose the cells, combine and extrapolate the runs, and fit the curve.", "caveats": ["The error is judged from the energies' scatter and their changes with the settings, and from the error of the volume, on which a modulus depends steeply. It leaves out the RPA's own error."]}, "notes": ["VASP calculated the energy by the RPA, with exact exchange, on r²SCAN's orbitals, at 12.29, 13.58, 15.01, 16.59 and 18.33 Å³ per atom. The cell's shape changes as it does under a slight pressure in r²SCAN. At each volume, r²SCAN relaxed the atoms.", "The error is judged from the energies' scatter and their changes with the settings, and from the error of the volume, on which a modulus depends steeply. It leaves out the RPA's own error. The calculations went as far as 50 k-points."], "values": {"bulk_modulus_by_the_RPA_in_GPa": 134}, "structure": {"cell": {"a": 3.132, "c": 14.138}, "sites": [["Ti", "4f", "1/3", "2/3", 0.5785], ["In", "2c", "1/3", "2/3", 0.25], ["C", "2a", 0, 0, 0]], "relaxed_in": "r²SCAN", "starting_structure": "a calculated one from the Materials Project"}, "notes_on_the_results": {"notes": ["Bulk modulus by the RPA: 134 ± 12 GPa, at zero pressure and without vibrations. That is at 14.97 Å³ per atom, where its energy is least.", "From the same cells r²SCAN gives 137 GPa, at its own 15.01 Å³ per atom. The two methods' own moduli differ by no more than the error, so this doesn't settle which is the larger.", "At those volumes the RPA's energy lies 289, 64, 0, 58 and 214 meV per atom above the lowest of them, and r²SCAN's figures are 306, 70, 0, 58 and 213.", "r²SCAN's curve is scaled and tilted to fit the RPA's energies, which scatter about it by 1.3 meV per atom. The symmetry is kept, so nothing here tests whether the crystal is stable."], "on_the_method": {"uncertainty_of_the_calculation": {"bulk modulus": "12 GPa"}}}, "run_times": {"this_calculation": ["Our DFT code, r²SCAN relaxation in a fixed cell, 7 runs (8 atoms, 1,024 k-points): from 7 s (4 steps) to 15 s (3 steps) on 16 vCPUs, summing to 78 s."]}}